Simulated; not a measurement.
{"formula": "Au4SnSb", "space_group": "P1", "property": "Mössbauer parameters", "of": {"nucleus": "119Sn"}, "method": {"name": "r²SCAN", "program": "dft", "known_error": "In our tests its isomer shifts missed 27 measured ones by 0.12 mm/s on average, and its splittings were typically a quarter off, and too large for tin(II)."}, "notes": ["The parameters are for atoms at rest. Velocities are for the γ ray of 23.87 keV. The splitting has the sign of eQVzz, for the excited level's tabulated quadrupole moment Q of −132 mb (Stone, IAEA, INDC(NDS)-0833, 2021).", "The isomer shift is against CaSnO₃ or SnO₂, from the density at the nucleus by a straight line that is fitted to the measured shifts of 27 sites. How well it ranks similar crystals hasn't been tested.", "Spin–orbit coupling is left out, which can move the gradients at and beside Au, Sn and Sb. In our tests it moved some heavy elements' by next to nothing, and Bi's in Bi₂Se₃ by over half.", "Where the asymmetry is near 1, the signs and Vzz's axis say little."], "values": {"sites": {"Sn": {"isomer_shift_mm_per_s": 2.24, "quadrupole_splitting_mm_per_s": 0.57, "Vzz_1e21_V_per_m2": -6.1, "asymmetry": 0.93, "Vzz_axis": "towards a neighbouring Au"}}}, "structure": {"cell": {"a": 4.187, "b": 4.838, "c": 7.67, "alpha": 77.93, "beta": 74.06, "gamma": 64.4}, "sites": [["Au", "1a", 0, 0, 0], ["Au", "1a", 0.0482, 0.2857, 0.6206], ["Au", "1a", 0.4138, 0.6889, 0.4888], ["Au", "1a", 0.6456, 0.5892, 0.1182], ["Sn", "1a", 0.2704, 0.2158, 0.2412], ["Sb", "1a", 0.6963, 0.8612, 0.7465]], "relaxed_in": "r²SCAN", "starting_structure": "a calculated one from the Alexandria database"}, "ground_state": {"method": "r²SCAN", "program": "dft", "energy_above_hull_meV_per_atom": 49, "magnetic_order": "none"}, "notes_on_the_results": {"notes": ["By Löwdin's projections, Sn's valence shell holds 1.70 s and 2.76 p electrons, of which the p orbital along the axis of Vzz holds 0.96 electrons, and the two across it 0.90 each on average. These counts move charge from anions to cations, so they compare only between sites with like neighbours, and to about 0.03 electron. In our tests an imbalance of under 0.2 electron followed the gradient poorly. In a few test crystals an s electron was worth about +3.6 mm/s of shift, and a p electron −0.4.", "The remaining notes are on the crystal's structure and ground state.", "The crystal's structure is within 0.1 Å of space group Cm."]}, "run_times": {"this_property": ["r²SCAN single point with electric field gradients, 2 runs (6 atoms): 35 s (1,470 k-points) and 1.8 min (3,240 k-points) on 16 vCPUs (AMD EPYC).", "r²SCAN single point (6 atoms, 720 k-points): 30 s on 16 vCPUs (AMD EPYC).", "Together these used 45 vCPU-minutes."]}}